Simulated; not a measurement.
{"material": "TiSi on 4H-SiC(0001)", "family": "contacts to silicon carbide", "design": {"semiconductor": "4H-SiC", "face": "(0001)", "contact": "TiSi"}, "name": "TiSi on 4H-SiC(0001)", "semiconductor": "4H-SiC", "semiconductor_face": "(0001)", "contact": "TiSi", "contact_structure": "FeB type", "contact_space_group": "Pnma", "spin": "none, so any magnetic order is left out", "terminating_element": null, "segregated_element": null, "method": "Periodic cells of alternating semiconductor and contact, each with two interfaces and its own orientation of the contact, which takes the strain. The learned potential PET-MAD chose each cell's endings and arrangement. Our DFT code then relaxed all but the semiconductor's middle in r²SCAN (PAW, 480 eV). A barrier joins r²SCAN's Fermi level to the bulk's HSE06 band edges through the electrostatic potential in that middle, with spin–orbit coupling in the valence edge. It is the named face's, and the interface energy is the mean of that face's and the opposite one's. The interface energy is against the bulk semiconductor and the strained contact, whose strain energy is the learned potential's, at the chemical potentials given, which are in the middle of any range that is left free, and against the pure element for any added atoms. That with no reservoir has each cell at the potentials that favour it least, of those that the two crystals allow. A relaxation has settled once its forces are under 0.12 eV/Å and the next step promises under 0.03 eV, or once they are under 0.35 eV/Å and two steps have gained under 0.03 eV.", "check_against_measurements": {"summary": "This method failed its comparison with measurements on such contacts. Against 8 published barriers of cleanly laid or reacted contacts on bare 6H-SiC, it was 0.39 eV off (root mean square), and 0.18 eV too high on average. Seven more, on oxygen-covered 3C-SiC, were 0.71 eV too low. Over all 15, the difference between two contacts was 0.51 eV off, which is worse than the 0.41 eV of predicting none, and had the right sign in only 12 of 23 pairs that differ by 0.2 eV or more. Most compounds, and interface energies, are unchecked. The calculated gaps are 0.11 to 0.14 eV under the measured ones in Hara's thesis (Kyoto University). So these values are this method's, and aren't known to be a real contact's.", "properties": {}}, "notes": ["with one cell, the barrier is that of the arrangement found, and another search could give a different one", "on this polar face the barrier is rough, as the potential's slope in the semiconductor's middle is followed in a straight line to the face", "every interface is clean and at 0 K; the search lets the outer 3 to 4 Å of each crystal mix, which for a reactive metal can take up most or all of the contact, as that may be only 11 Å thick", "the search is short and can miss the lowest arrangement, and the barriers have no image lowering or band bending", "the k-mesh is shifted to leave out the zone's centre, so states at a band's very edge aren't sampled; a negative barrier means that the Fermi level lies in the band, and its size is rough", "VASP supplied the band edges' small steps from the k-mesh to the true extrema, and the spin–orbit shift", "the search could add or remove outer atoms, so the element that meets the contact needn't be the one that usually ends this face"], "electron_barrier_eV": 1.18, "hole_barrier_eV": 1.96, "hse06_band_gap_eV": 3.14, "interface_energy_J_per_m2": 1.89, "interface_energy_with_no_reservoir_J_per_m2": 1.89, "values_are": "means over the cells", "cells_without_a_result": 0, "barrier_standard_error_eV": 0.27, "barrier_standard_error_is": "from the 0.27 eV by which such a contact's cells usually scatter", "chemical_potentials_against_the_elements_eV": {"Si": -0.36, "C": -0.36, "Ti": -1.25}, "cells": [{"contact_face": "(010)", "contact_strains_percent": [6.8, -5.5], "area_angstrom2": 32.8, "formula": "C36Si54Ti18", "electron_barrier_eV": 1.18, "hole_barrier_eV": 1.96, "interface_energy_J_per_m2": 1.89, "rough_electron_barrier_at_the_opposite_face_eV": 1.25, "k_mesh": [6, 4, 1], "largest_force_eV_per_angstrom": 0.109, "relaxation_settled": true, "thickest_mixed_layer_angstrom": 0.0, "contact_atoms": 36, "contact_atoms_over_3.6_angstrom_from_the_semiconductors": 28, "structure_from_the_learned_potential": {"lattice_angstrom": [[0.0, 5.327, 0.0], [-6.152, 0.0, 0.0], [2.849, 2.301, 39.446]], "species": ["Ti", "Ti", "Si", "Si", "Ti", "Si", "Si", "Ti", "C", "C", "C", "C", "Si", "Si", "Si", "Si", "C", "C", "C", "C", "Si", "Si", "Si", "Si", "C", "C", "C", "C", "Si", "Si", "Si", "Si", "C", "C", "C", "C", "Si", "Si", "Si", "Si", "C", "C", "C", "C", "Si", "Si", "Si", "Si", "C", "C", "C", "C", "Si", "Si", "Si", "Si", "C", "C", "C", "C", "Si", "Si", "Si", "Si", "C", "C", "C", "C", "Si", "Si", "Si", "Si", "C", "C", "C", "C", "Si", "Si", "Si", "Si", "Ti", "Si", "Si", "Ti", "Si", "Si", "Ti", "Ti", "Ti", "Si", "Ti", "Si", "Ti", "Ti", "Si", "Si", "Ti", "Si", "Ti", "Si", "Ti", "Ti", "Si", "Si", "Ti", "Si", "Ti", "Si"], "cartesian_positions_angstrom": [[-1.667, 4.714, -14.111], [-4.741, 0.712, -14.1], [-0.885, 2.132, -14.088], [-4.022, 3.314, -14.069], [-2.668, 2.111, -12.289], [-0.322, 0.532, -12.249], [-3.377, 4.868, -12.244], [-5.789, 3.3, -12.154], [-1.514, 2.66, -10.427], [-4.581, 2.655, -10.421], [-0.023, 5.275, -10.412], [-3.085, 0.025, -10.391], [-1.562, 4.415, -9.786], [-6.142, 1.747, -9.782], [-4.607, 4.429, -9.766], [-3.073, 1.791, -9.718], [-1.545, 4.437, -7.887], [-6.145, 1.769, -7.884], [-4.621, 4.441, -7.877], [-3.071, 1.777, -7.854], [-0.006, 3.547, -7.25], [-1.53, 0.881, -7.242], [-3.078, 3.559, -7.237], [-4.617, 0.885, -7.236], [-6.153, 3.55, -5.356], [-1.535, 0.886, -5.352], [-3.076, 3.552, -5.349], [-4.613, 0.887, -5.348], [-4.615, 4.438, -4.723], [-6.151, 1.776, -4.723], [-1.538, 4.438, -4.723], [-3.074, 1.775, -4.724], [-4.614, 4.44, -2.836], [-6.152, 1.776, -2.836], [-1.538, 4.44, -2.836], [-3.076, 1.776, -2.836], [-3.076, 5.327, -2.205], [-4.614, 2.664, -2.205], [0.0, 0.0, -2.205], [-1.538, 2.664, -2.205], [-3.076, 5.327, -0.312], [-4.614, 2.664, -0.312], [0.0, 0.0, -0.312], [-1.538, 2.664, -0.312], [-4.614, 4.44, 0.312], [-6.152, 1.776, 0.312], [-1.538, 4.44, 0.312], [-3.076, 1.776, 0.312], [-4.614, 4.44, 2.199], [-6.152, 1.776, 2.199], [-1.538, 4.44, 2.199], [-3.076, 1.776, 2.199], [-6.152, 3.552, 2.83], [-1.538, 0.888, 2.83], [-3.076, 3.552, 2.83], [-4.614, 0.888, 2.83], [-6.15, 3.556, 4.734], [-1.538, 0.889, 4.724], [-3.074, 3.553, 4.732], [-4.615, 0.889, 4.725], [-4.608, 4.445, 5.351], [-6.154, 1.775, 5.342], [-1.538, 4.446, 5.351], [-3.077, 1.772, 5.345], [-3.079, 1.767, 7.24], [-0.008, 1.772, 7.232], [-1.535, 4.452, 7.251], [-4.6, 4.447, 7.252], [-4.622, 2.662, 7.841], [-1.546, 2.671, 7.845], [-6.141, 5.324, 7.875], [-3.066, 0.005, 7.904], [-4.644, 2.658, 9.714], [-1.567, 2.684, 9.72], [-6.132, 5.323, 9.793], [-3.058, 0.008, 9.874], [-0.039, 1.793, 10.34], [-3.099, 1.836, 10.371], [-4.594, 4.396, 10.43], [-1.498, 4.417, 10.458], [-2.904, 0.214, 12.504], [-3.66, 2.858, 12.569], [-0.607, 1.822, 12.617], [-6.0, 4.442, 12.672], [-4.196, 4.416, 14.429], [-1.173, 0.288, 14.432], [-4.962, 1.682, 14.454], [-1.902, 3.02, 14.462], [-5.993, 4.345, 16.258], [-0.587, 1.754, 16.262], [-2.918, 0.363, 16.28], [-3.671, 2.947, 16.271], [-4.971, 1.681, 18.087], [-1.895, 3.016, 18.082], [-4.226, 4.425, 18.087], [-1.146, 0.274, 18.085], [-5.993, 4.338, 19.898], [-0.589, 1.757, 19.901], [-2.914, 0.359, 19.904], [-3.662, 2.944, 19.902], [-4.97, 1.685, 21.718], [-1.894, 3.015, 21.72], [-4.229, 4.422, 21.719], [-1.138, 0.274, 21.718], [-5.99, 4.348, 23.553], [-0.588, 1.754, 23.54], [-2.912, 0.364, 23.518], [-3.661, 2.947, 23.538]]}, "structure_relaxed_in_r2scan": {"lattice_angstrom": [[0.0, 5.327, 0.0], [-6.152, 0.0, 0.0], [2.801, 2.231, 39.554]], "species": ["Ti", "Ti", "Si", "Si", "Ti", "Si", "Si", "Ti", "C", "C", "C", "C", "Si", "Si", "Si", "Si", "C", "C", "C", "C", "Si", "Si", "Si", "Si", "C", "C", "C", "C", "Si", "Si", "Si", "Si", "C", "C", "C", "C", "Si", "Si", "Si", "Si", "C", "C", "C", "C", "Si", "Si", "Si", "Si", "C", "C", "C", "C", "Si", "Si", "Si", "Si", "C", "C", "C", "C", "Si", "Si", "Si", "Si", "C", "C", "C", "C", "Si", "Si", "Si", "Si", "C", "C", "C", "C", "Si", "Si", "Si", "Si", "Ti", "Si", "Si", "Ti", "Si", "Si", "Ti", "Ti", "Ti", "Si", "Ti", "Si", "Ti", "Ti", "Si", "Si", "Ti", "Si", "Ti", "Si", "Ti", "Ti", "Si", "Si", "Ti", "Si", "Ti", "Si"], "cartesian_positions_angstrom": [[-1.574, 4.714, -14.127], [-4.65, 0.722, -14.122], [-0.81, 2.113, -14.119], [-3.942, 3.335, -14.094], [-2.558, 2.158, -12.336], [-0.238, 0.534, -12.266], [-3.292, 4.898, -12.262], [-5.694, 3.271, -12.215], [-1.533, 2.652, -10.417], [-4.61, 2.667, -10.403], [-0.032, 5.302, -10.412], [-3.1, -0.0, -10.393], [-1.568, 4.413, -9.792], [-6.158, 1.76, -9.773], [-4.622, 4.432, -9.762], [-3.098, 1.781, -9.743], [-1.553, 4.437, -7.888], [-6.157, 1.77, -7.875], [-4.632, 4.442, -7.873], [-3.084, 1.771, -7.867], [-0.016, 3.548, -7.248], [-1.542, 0.88, -7.246], [-3.086, 3.553, -7.245], [-4.626, 0.885, -7.237], [-6.159, 3.548, -5.352], [-1.543, 0.884, -5.352], [-3.083, 3.549, -5.352], [-4.618, 0.885, -5.347], [-4.62, 4.437, -4.724], [-6.157, 1.774, -4.723], [-1.543, 4.437, -4.724], [-3.08, 1.774, -4.724], [-4.614, 4.44, -2.836], [-6.152, 1.776, -2.836], [-1.538, 4.44, -2.836], [-3.076, 1.776, -2.836], [-3.076, 5.327, -2.205], [-4.614, 2.664, -2.205], [0.0, 0.0, -2.205], [-1.538, 2.664, -2.205], [-3.076, 5.327, -0.312], [-4.614, 2.664, -0.312], [0.0, 0.0, -0.312], [-1.538, 2.664, -0.312], [-4.614, 4.44, 0.312], [-6.152, 1.776, 0.312], [-1.538, 4.44, 0.312], [-3.076, 1.776, 0.312], [-4.614, 4.44, 2.199], [-6.152, 1.776, 2.199], [-1.538, 4.44, 2.199], [-3.076, 1.776, 2.199], [-6.152, 3.552, 2.83], [-1.538, 0.888, 2.83], [-3.076, 3.552, 2.83], [-4.614, 0.888, 2.83], [-6.159, 3.577, 4.727], [-1.549, 0.909, 4.719], [-3.083, 3.568, 4.726], [-4.624, 0.908, 4.72], [-4.615, 4.467, 5.348], [-6.164, 1.802, 5.337], [-1.552, 4.468, 5.346], [-3.088, 1.792, 5.348], [-3.101, 1.808, 7.244], [-0.025, 1.823, 7.215], [-1.558, 4.49, 7.237], [-4.616, 4.488, 7.244], [-4.645, 2.711, 7.849], [-1.567, 2.717, 7.844], [-6.163, 5.378, 7.844], [-3.084, 0.046, 7.909], [-4.675, 2.743, 9.733], [-1.589, 2.749, 9.716], [-6.163, 5.414, 9.712], [-3.082, 0.076, 9.895], [-0.073, 1.852, 10.338], [-3.126, 1.917, 10.381], [-4.67, 4.505, 10.455], [-1.477, 4.488, 10.453], [-2.873, 0.08, 12.513], [-3.55, 2.738, 12.642], [-0.548, 1.613, 12.64], [-5.978, 4.217, 12.804], [-4.129, 4.298, 14.482], [-1.169, 0.184, 14.492], [-4.905, 1.535, 14.491], [-1.824, 2.906, 14.517], [-5.958, 4.249, 16.284], [-0.534, 1.646, 16.316], [-2.891, 0.272, 16.344], [-3.613, 2.839, 16.318], [-4.917, 1.583, 18.137], [-1.835, 2.937, 18.129], [-4.197, 4.333, 18.139], [-1.107, 0.185, 18.139], [-5.969, 4.262, 19.964], [-0.543, 1.68, 19.963], [-2.889, 0.285, 19.959], [-3.615, 2.865, 19.963], [-4.925, 1.611, 21.794], [-1.845, 2.957, 21.791], [-4.198, 4.36, 21.787], [-1.118, 0.206, 21.79], [-5.966, 4.293, 23.634], [-0.55, 1.697, 23.613], [-2.892, 0.296, 23.61], [-3.62, 2.879, 23.606]]}}], "run_times": ["structure search with the learned potential PET-MAD, 2 runs (108 to 205 atoms): 565 to 761 s each on 16 vCPUs (AMD EPYC, Intel Xeon).", "r²SCAN relaxation in our DFT code (108 atoms): 132 s on 16 vCPUs (Intel Xeon).", "r²SCAN single point in our DFT code (108 atoms): 152 s on 16 vCPUs (AMD EPYC)."]}